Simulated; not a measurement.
{"formula": "K2PbUBr8", "space_group": "P2/m", "property": "refractive index and optical absorption", "method": {"name": "r²SCAN+U by independent particles, moved to HSE06's gap, without excitons, local fields, phonons or spin–orbit coupling", "program": "dft", "known_error": "We have no test on magnets, and in our tests on 54 other crystals with direct gaps over 1.2 eV, it missed the refractive index measured below the gap by 3% on average."}, "notes": ["In a magnet one shift for all transitions is crude, and those within an ion's own shell, which colour many such crystals, are missing. With Pb and uranium, spin–orbit coupling could lower the edge by anything from almost nothing to about 1.2 eV, and no value from this spectrum is corrected for that. If p, d or f levels of Pb and uranium form a band edge, spin–orbit coupling mixes them, which can brighten a weak or forbidden transition, though not one that parity forbids, and can shrink the spread between polarisations. r²SCAN+U misplaces the f levels of uranium, so the transitions from or to them are unreliable.", "Spin–orbit coupling, which is left out, splits a partly filled f shell, and may change the gap and this spectrum markedly.", "The onsets share the error of HSE06's gap. We have no test on such magnets, and in our tests on four magnetic dioxides of actinides HSE06 missed the measured gap by 0.3 eV on average.", "Coordinates of k are in the reciprocal axes of the conventional cell.", "The remaining notes are on the crystal's structure and ground state.", "The ground state's moments on uranium are the spins alone, without the orbital moments that spin–orbit coupling brings. The real moments on uranium, and their order, may be quite different, or they may vanish.", "In our tests on UO₂, CeO₂ and CeF₃, the gap in r²SCAN+U was about 1 to 3 eV too narrow (against the measured gaps in Chen and Kaltsoyannis, J. Phys. Chem. C 126, 11426, 2022; Lukens et al., Chemical Science, 2023; and Itoh et al., Journal of Luminescence, 2009).", "r²SCAN+U can choose the wrong magnetic order, or give one to a crystal that really has none."], "caution": "The crystal's structure or ground state is in some doubt; see the notes after the results.", "structure": {"cell": {"a": 6.834, "b": 9.098, "c": 7.667, "beta": 91.7}, "sites": [["K", "2i", 0, 0.2481, 0], ["Pb", "1g", 0.5, 0, 0.5], ["U", "1h", 0.5, 0.5, 0.5], ["Br", "2m", 0.2535, 0, 0.1839], ["Br", "2n", 0.2754, 0.5, 0.1901], ["Br", "4o", 0.2666, 0.2751, 0.6324]], "relaxed_in": "r²SCAN+U (U = 1 eV on uranium)", "starting_structure": "a calculated one from the Alexandria database"}, "values": {"refractive_index_at_long_wavelengths": 1.79, "electronic_permittivity": 3.19, "refractive_index_at_589_nm": 1.84, "refractive_index_at_589_nm_by_polarisation": {"at 35° from a": 1.77, "along b": 1.87, "at 37° from c": 1.88}, "birefringence_at_long_wavelengths": 0.098, "birefringence_at_589_nm": 0.111, "abbe_number": null, "onset_of_direct_absorption_at_1_per_μm_eV": 3.07, "onset_above_band_gap_eV": 0.7, "onset_of_direct_absorption_at_10_per_μm_eV": 4.71, "direct_absorption_at_589_nm_per_μm": 0, "efficiency_of_an_ideal_solar_cell_0.5_μm_thick_by_direct_absorption_percent": 3.5}, "ground_state": {"method": "r²SCAN+U", "program": "dft", "energy_above_hull_meV_per_atom": 64, "magnetic_order": "ferromagnetic", "kind_of_order_is_decided_in_this_method": false}, "notes_on_the_results": {"notes": ["Every transition is moved up by 1.12 eV, which makes the least direct gap 2.40 eV, as in HSE06. The band gap in HSE06 is 2.37 eV, and without phonons nothing is absorbed between the two. The spectrum's run in the DFT code moved the transitions up by 1.30 eV, and our own script moved them from there to HSE06's direct gap, keeping their dipoles and finding the change in ε₁ by the Kramers–Kronig relation.", "The transition across r²SCAN+U's least direct gap, at the zone-boundary point k = (0.5, 0.5, 0), is forbidden or nearly so: its Kane energy 2|p|²/m is under 0.01 eV. The first transition at that point whose mean Kane energy is 1 eV or more lies 2.54 eV higher.", "Direct absorption that is under 1 per μm, but can still matter in a thick piece, begins at the least direct gap of 2.40 eV.", "Some polarisation reaches 1 per μm at 2.87 eV, and at 3.49 eV all of them do, a spread of 0.63 eV. The first polarisation lies along b and the last at 26° from c, 90° apart. In between, the strongest absorption falls back to 0.69 per μm, at 3.26 eV.", "Up to 9 eV, the mean ε₂, smoothed by 0.1 eV, has 5 peaks, of which the lowest in energy and the most prominent are 0.34 at 3.5 eV, 1.9 at 5.6 eV, 4.9 at 6.2 eV and 5.0 at 7.0 eV.", "The mean index rises by 0.0443 from 656 to 486 nm, for an Abbe number of 18.9, which doesn't count, since the crystal absorbs at or near those wavelengths.", "The mean indices, the absorption, its onsets and the efficiency are from n and k averaged over the three principal polarisations, whose permittivities are the eigenvalues of the complex tensor. The electronic permittivity is the mean of those eigenvalues in the static limit, and so needn't be the mean index squared.", "Sunlight (AM1.5G) offers 7.9 mA/cm² above the band gap of 2.37 eV, of which a film 500 nm thick on a mirror, with no reflection at its front, absorbs 1.9. With only the radiative loss of a perfect absorber with that gap, a film's efficiency would be 3.5%.", "The HSE06 gap to which the spectrum is moved is itself unsure. Another state of the electrons lies only 0.9 meV per atom above the one that is taken, and has a gap of about 2.5 eV, so the shift hangs on a very small difference in energy.", "The remaining notes are on the crystal's structure and ground state.", "The magnetic order is undecided, since the lowest states are too close to rank with confidence."]}, "run_times": {"this_property": ["HSE06 single point with band energies, 2 runs (12 atoms, 16 k-points, bands at 4 k-points, spin-polarised): 6.0 to 6.5 min each on 16 vCPUs.", "PBEsol+U single point, 2 runs (12 atoms, 8 k-points, spin-polarised): 12 to 22 s each on 4 vCPUs (Intel Xeon).", "PBEsol+U search for the lowest filling of the orbitals (12 atoms, 8 k-points, spin-polarised, light settings): 2.5 min on 4 vCPUs (Intel Xeon).", "r²SCAN+U single point with independent-particle optics, 2 runs (12 atoms, 96 k-points, spin-polarised): 57 s (1 k-point for the optics, 34 empty bands) and 11 min (92 empty bands, k·p interpolation between the k-points) on 16 vCPUs (Intel Xeon).", "Together these used 6.7 vCPU-hours.", "Of these, the runs added for a hybrid functional (methods run: HSE06, PBEsol+U) used 3.5 vCPU-hours.", "Of these, the runs added for an absorption spectrum (methods run: r²SCAN+U) used 3.2 vCPU-hours.", "A calculation may also rest on runs that weren't added for it."]}}